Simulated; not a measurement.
{"formula": "BiCrO4", "space_group": "Cmcm", "property": "dielectric response", "method": {"name": "r²SCAN+U (U = 1 eV on Cr) finite displacements for the vibrations and the Born charges, by forces and Berry phases, and HSE06 perturbation theory for the electronic permittivity, at 0 K, in its magnetic order and averaged over that order's domains", "program": "dft", "known_error": "In our tests of this method on magnetic insulators in which HSE06 gave a value, most of them with a U, the electronic permittivity was typically 5% from the measured one (12 crystals, whose mean errors reached 10%), and the static one typically 7% (15, many measured at room temperature, whose mean errors reached 21%)."}, "notes": ["Perturbation theory here doesn't take r²SCAN with spin, so the electronic permittivity is HSE06's, on the same structure.", "The indices and the reflectance, at normal incidence, hold well below the gap and above the vibrations, and the polarisability is by Clausius and Mossotti's relation. A single permittivity is a mean over directions, and the single index and the reflectance follow from the mean electronic permittivity. The principal indices are listed lowest first, and the birefringence is their spread.", "Tensors have x along a and y in the plane of a and b, and a Born tensor is that of the atom at its site's listed position, with a row for each direction of the field. An element's sites are numbered in the structure's order.", "The listed frequencies are harmonic, at Γ and transverse, with each degenerate set given once, and a negative one is imaginary. Stability away from Γ wasn't calculated.", "The values leave out spin–orbit coupling.", "The remaining notes are on the crystal's structure and ground state.", "r²SCAN+U can choose the wrong magnetic order, or give one to a crystal that really has none."], "caution": "Some of these results are doubtful; see the notes after them.", "structure": {"cell": {"a": 7.343, "b": 6.756, "c": 7.308}, "sites": [["Bi", "4c", 0, 0.1004, 0.25], ["Cr", "4c", 0, 0.6427, 0.25], ["O", "8f", 0, 0.1792, 0.5778], ["O", "8g", 0.1895, 0.5096, 0.25]], "relaxed_in": "r²SCAN+U (U = 1 eV on Cr)", "starting_structure": "a calculated one from the Open Quantum Materials Database"}, "values": {"static_permittivity": 26.2, "electronic_permittivity": 4.83, "ionic_permittivity": 21.3, "refractive_index": 2.2, "principal_refractive_indices": [2.067, 2.239, 2.28], "birefringence": 0.214, "reflectance_below_the_gap": 0.14, "electronic_polarisability_Å3_per_formula_unit": 12.1, "static_permittivity_tensor": [[38.3, 0, 0], [0, 11.5, 0], [0, 0, 28.7]], "electronic_permittivity_tensor": [[5.2, 0, 0], [0, 5.01, 0], [0, 0, 4.27]], "born_charges_e": [{"site": "Bi", "mean": 5.02, "tensor": [[5.63, 0, 0], [0, 4.35, 0], [0, 0, 5.07]]}, {"site": "Cr", "mean": 3.9, "tensor": [[4.48, 0, 0], [0, 5.0, 0], [0, 0, 2.21]]}, {"site": "O1", "mean": -2.21, "tensor": [[-0.66, 0, 0], [0, -2.82, -0.64], [0, -0.68, -3.16]]}, {"site": "O2", "mean": -2.24, "tensor": [[-4.39, 0.75, 0], [1.38, -1.85, 0], [0, 0, -0.48]]}], "infrared_active_frequencies_cm-1": [87, 115, 128, 211, 218, 321, 366, 389, 462, 697, 761, 846, 857], "permittivity_that_each_adds": [7.2, 9.82, 0.58, 1.2, 0.41, 0.13, 0.07, 0.02, 0.56, 0.4, 0.24, 0.57, 0.13], "other_optical_frequencies_cm-1": [-17, 75, 93, 99, 123, 134, 165, 191, 214, 251, 258, 275, 370, 388, 392, 435, 733, 779, 836, 855], "highest_polar_longitudinal_frequency_cm-1": 987}, "ground_state": {"method": "r²SCAN+U", "program": "dft", "energy_above_hull_meV_per_atom": 63, "magnetic_order": "antiferromagnetic"}, "notes_on_the_results": {"notes": ["Of the 21.3 that the ions add to the mean permittivity, 9.82 comes from the vibration at 115 cm⁻¹ (kinetic energy 70% O, 17% Bi and 13% Cr) and 7.20 from that at 87 cm⁻¹ (35% Bi, 35% Cr and 30% O).", "The lowest optical vibration's kinetic energy is 41% Bi, 33% O and 26% Cr, and the highest one's 89% O and 11% Cr.", "The lowest frequency is too near zero to tell whether the crystal would distort, since for such a vibration a real one under 21 cm⁻¹ can't be told from an imaginary one.", "By site, the lowest vibration's kinetic energy is 41% Bi, 26% Cr, 21% O2 and 12% O1.", "Where the gap without exact exchange is narrow or closed, as it is here, HSE06's electronic permittivity can be far off.", "Whether it has a gap depends on its magnetic state, since it is a metal in at least one other that was tried.", "The structure's symmetry forbids piezoelectricity.", "For comparison, the crystal was relaxed again and calculated wholly in PBEsol, with a U of 2.8 eV on Cr. Its volume there is 1.8% smaller. Its gap on the k-mesh is then 0.80 eV. That gives a mean electronic permittivity of 6.08 and a static one of 24.8, with the lowest vibration at 12 cm⁻¹. That relaxation, and any run in PBEsol with phonons or Berry phases, count in this record's times, but not in its values.", "The remaining notes are on the crystal's structure and ground state.", "In our tests on oxides of tetravalent or pentavalent Cr, so narrow a gap in r²SCAN with a U was typically a quarter of HSE06's. So it may be several times too narrow, though the only one that we could set against measurement was too wide."]}, "run_times": {"this_property": ["r²SCAN+U finite-difference Γ-point phonons with their ground state, 2 runs (24 atoms, spin-polarised): 13 min (72 k-points) and 40 min (256 k-points) on 16 vCPUs (Intel Xeon).", "r²SCAN+U single point with Berry-phase polarisation, 23 runs (24 atoms, 160 k-points, spin-polarised): 54 s to 6.8 min each on 16 vCPUs (Intel Xeon), summing to 45 min.", "HSE06 single point (24 atoms, 30 k-points, spin-polarised): 6.9 min on 16 vCPUs (Intel Xeon).", "HSE06 DFPT permittivity and Born charges with their ground state (24 atoms, 30 k-points, further k-points of its own for the field's response, spin-polarised): 14 min on 32 vCPUs (Intel Xeon).", "PBEsol+U single point, 4 runs (24 atoms, spin-polarised): from 9 s (16 k-points, light settings) to 23 s (30 k-points) on 4 vCPUs (Intel Xeon), summing to 57 s.", "PBEsol+U single point, 2 runs (24 atoms, spin-polarised): 29 s (108 k-points) and 39 s (128 k-points) on 16 vCPUs (Intel Xeon).", "PBEsol+U search for the lowest filling of the orbitals, 2 runs (24 atoms, 12 k-points, spin-polarised, light settings): 18 to 38 s each on 4 vCPUs (Intel Xeon).", "PBEsol+U relaxation (24 atoms, 48 k-points, spin-polarised, 7 steps): 48 s on 16 vCPUs (Intel Xeon).", "PBEsol+U single point with band energies, 2 runs (24 atoms, 108 k-points, spin-polarised): 34 s (bands at 125 k-points) and 35 s (bands at 20 k-points) on 16 vCPUs.", "PBEsol+U DFPT Γ-point phonons, permittivity and Born charges with their ground state (24 atoms, 72 k-points, further k-points of its own for the field's response, spin-polarised): 7.4 min on 16 vCPUs (Intel Xeon).", "Together these used 38 vCPU-hours."]}}